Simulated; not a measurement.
{"formula": "Mg3FeO6", "space_group": "R-3", "property": "magnetic ground state among collinear orders", "method": {"name": "r²SCAN+U (U = 2.5 eV on Fe)", "program": "dft", "known_error": "On oxides and halides with a U in our tests, it told rightly whether a magnet has a net moment or is an antiferromagnet in 158 of 184, missed measured ordered moments by 0.3 μB on average, and gave an order to 10 of 11 that really have none. Its competing phases and elements may have used any of our builds. Put on one zero, their energies agreed within 0.13 meV per atom in nine of ten, but about one magnetic run in fifty ended in another state."}, "notes": ["The moments are spins alone, and a site's is that within a sphere whose radius is about 0.4 of its atom's shortest bond.", "A label such as Fe1 counts that element's sites, in the structure's order."], "caution": "Some of these results are doubtful; see the notes after them.", "structure": {"cell": {"a": 8.449, "c": 9.957}, "sites": [["Mg", "18f", 0.0418, 0.2657, 0.2028], ["Fe", "3a", 0, 0, 0], ["Fe", "3b", 0, 0, 0.5], ["O", "18f", 0.0275, 0.1969, 0.4005], ["O", "18f", 0.0276, 0.1854, 0.8884]], "relaxed_in": "r²SCAN+U (U = 2.5 eV on Fe)", "starting_structure": "a calculated one from the Open Quantum Materials Database"}, "values": {"magnetic_order": "ferromagnetic", "kind_of_order_is_decided_in_this_method": true, "net_moment_μB_per_formula_unit": 4.0, "magnetisation_T": 0.45, "site_moments_μB": {"Fe1": 2.62, "Fe2": 2.62, "O1": 0.19, "O2": 0.13}, "spin_polarisation_at_fermi_level_percent": -100, "whole_band_gap_of_the_insulating_spin_eV": 2.04, "list_of_orders": [{"order": "parallel spins", "energy_meV_per_magnetic_atom": 0}, {"order": "spins opposed in half of the Fe1–Fe2 pairs at 4.98 Å, half at 5.15 Å and all of the Fe1–Fe1 pairs at 5.90 Å", "energy_meV_per_magnetic_atom": 16.7}, {"order": "spins opposed in half of the Fe1–Fe2 pairs at 4.98 Å, 1/6 at 5.15 Å and 1/3 of the Fe1–Fe1 pairs at 5.90 Å", "energy_meV_per_magnetic_atom": 23}, {"order": "spins opposed in all of the Fe1–Fe2 pairs at 4.98 Å, 1/3 at 5.15 Å and 2/3 of the Fe1–Fe1 pairs at 5.90 Å", "energy_meV_per_magnetic_atom": 42}]}, "ground_state": {"method": "r²SCAN+U", "program": "dft", "energy_above_hull_meV_per_atom": 186}, "notes_on_the_results": {"notes": ["By their coarse meshes of k-points, the list's energies can be several meV off.", "The polarisation is averaged over about 0.1 eV, and is negative since it favours the minority spin.", "This is the lowest state found from 16 collinear starts. The list's distances and energies, per Fe, are from rougher runs with fewer k-points, on the structure relaxed from parallel spins. With the two compared states relaxed and with the full k-points, the best other state (spins opposed in half of the Fe1–Fe2 pairs at 4.98 Å, half at 5.15 Å and 1/3 of Fe1–Fe1 at 5.90 Å) lies 5.6 meV per Fe higher. The best other state turns over less often than the simplest orders do, as with two layers up and two down, or unevenly, as with one spin in four. Against parallel spins, the lowest of the simplest lies at +29 meV per Fe with the full k-points. The gap depends on the magnetic order: on the k-points of the final runs in r²SCAN+U, an order with opposed spins at +5.6 meV per Fe has a gap of about 0.3 eV, where the given order has none. The list leaves out further states, from +31 up.", "The best other state, which lay at +31 meV per Fe in the rougher runs, has relaxed into a structure that differs from the ground state's by a strain of up to 1.7% and shifts of up to 0.15 Å. A start with parallel spins that is relaxed from there reaches no clearly lower form.", "The Fe ions lie on a symmetry axis and, by a rough count from the net moment, may have their d level partly filled. Uniform strains that split it led to no clearly lower state, but no run started from a Jahn–Teller distortion that alternates from ion to ion. So r²SCAN+U could have missed a gap that needs such a distortion, or an order of the orbitals or charges.", "The electrons with a U may settle in several states, and this is the lowest that a search found in this cell.", "It is a half-metal, with its gap in the majority spin.", "The crystal comes out as a metal with its U, which suits insulators: a U favours moments, and an order of charges or orbitals that would open a gap can be missed."]}}